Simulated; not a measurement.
{"property": "energy of a planar fault in a random alloy", "host": "AlN", "host_structure": "wurtzite", "alloy": "Al(1−x)Y(x)N at x = 0.167", "fault": "I2 stacking fault on (0 0 0 1)", "series": ["The I2 stacking fault on (0 0 0 1) in wurtzite Al(1−x)Y(x)N"], "definition": "The energy is the excess over the same cell before it slips, for each unit of area. It's the mean over six planes, each slipped in turn in its three directions, with no atoms changing places, and so with no segregation. The alloy is taken as random, in the host's structure, and needn't be stable so.", "method": "r²SCAN, with plane waves and PAW, in a leaning periodic cell of 144 atoms with no vacuum, and one fault in its 15 Å. The cell is a special quasirandom one of our own making, with as many guests in each plane, annealed so that their pairs, and the changes in those on slipping, are near a random alloy's. Its volume and c/a and atoms were relaxed. After each slip the atoms and the cell's height relaxed again. The plane waves faded out smoothly about a cutoff of 510 eV, with Gaussian smearing of 0.02 eV, and energies are taken to zero width. It was relaxed on 2×2×1 k-points, and its energy is on 3×3×2. The DFT code's search for lower electronic states ran on each final structure, and included magnetic ones. HSE06 and PBEsol repeated every slip as single points on r²SCAN's structures, at 480 and 480 eV. The structures were scaled by 1.002 for PBEsol, which brings the pure host to that functional's own volume. HSE06 took the coarser mesh, and its energies add r²SCAN's change from that to the finer one. There is no spin–orbit coupling, and no vibration or temperature. r²SCAN took 3 such cells, from different seeds, and the energy is their mean. The other methods took the first alone, and add r²SCAN's change from that to the mean. The details below are the first's.", "known_errors": "The changes from the pure host missed their check against six measured alloys, of Cu, Ag, Ni and Ge. All fell, as measured, but five fell too far, and the median error was 91% (19 mJ/m²). In Cu that can take the energy below zero, where the measured ones stay positive. The one semiconductor was GeSi, whose measured change is within its own error. Real alloys needn't be random. Denser k-meshes moved three metallic alloys' energies by about 2 mJ/m² or less, which is up to a third of a small one. Six pure metals in this short cell were within 3 mJ/m² of their own records, which is 16% for Ag. Dilute cells from different seeds can be alike, and then understate the error.", "doubts": ["Some of these results are doubtful; see the notes after them."], "fault_energy_mJ_per_m2": {"r2SCAN": 323, "HSE06": 347, "PBEsol": 312}, "agreement": "The methods agree on the sign. They span 35, or 11% of their mean size.", "by_cell_r2SCAN_mJ_per_m2": [312, 344, 313], "by_slip_mJ_per_m2": {"r2SCAN": [406, 370, 379, 355, 306, 328, 293, 229, 308, 321, 326, 234, 284, 319, 254, 313, 342, 250], "HSE06": [427, 394, 403, 378, 329, 351, 318, 255, 331, 344, 354, 263, 310, 345, 281, 334, 367, 275], "PBEsol": [380, 354, 360, 336, 294, 313, 286, 229, 297, 307, 319, 238, 274, 303, 249, 300, 331, 250]}, "standard_deviation_of_single_slips_r2SCAN_mJ_per_m2": 49.3, "at_the_fault_r2SCAN": {"on_the_coarser_mesh_mJ_per_m2": 312, "expansion_along_the_normal_ang": 0.098, "bonds_across_a_plane": {"Al–N": {"count": 30.0, "mean_ang": 1.921}, "N–Y": {"count": 6.0, "mean_ang": 2.208}}}, "before_the_slip_r2SCAN": {"a_ang": 3.227, "c_ang": 5.089, "a_over_the_host's": 1.0387, "bonds_in_the_cell": {"Al–N": {"count": 240.0, "mean_ang": 1.914}, "N–Y": {"count": 48.0, "mean_ang": 2.205}}, "mean_bader_charges_e": {"Al": 2.49, "Y": 1.97, "N": -2.4}, "cell_ang": [[9.682, -5.59, 0.0], [0.0, 11.179, 0.0], [0.0, 0.0, 15.267]], "atoms_ang": ["Al 1.605 0.911 0.250", "Al 3.289 3.774 0.341", "Al 4.721 0.941 0.271", "Al 6.307 3.734 0.262", "Y 8.034 1.089 0.218", "Al 0.086 9.292 0.207", "Al 1.758 6.609 0.339", "Al 3.334 -1.897 0.243", "Al 4.862 6.525 0.337", "Al 6.371 -1.875 0.386", "Al 8.052 -4.712 0.310", "Y 0.052 3.589 0.200", "N 1.541 1.204 2.130", "N 3.211 3.753 2.389", "N 4.765 0.855 2.213", "N 6.186 3.552 2.149", "N 7.980 0.906 2.454", "N -0.006 9.050 2.045", "N 1.653 6.549 2.351", "N 3.521 -2.007 2.112", "N 4.931 6.478 2.246", "N 6.484 -1.819 2.297", "N 8.123 -4.422 2.182", "N -0.066 3.812 2.422", "Al 3.195 1.816 2.779", "Al 4.864 4.685 2.839", "Al 6.332 1.801 2.863", "Y 7.998 4.630 2.774", "Al -0.088 7.401 2.878", "Y 1.703 -0.962 2.722", "Al 3.392 7.441 2.806", "Al 4.910 -0.977 2.845", "Al 6.511 -3.646 2.815", "Al 8.036 -0.910 2.962", "Al -0.017 1.991 2.910", "Al 1.527 4.682 2.848", "N 3.175 1.470 4.703", "N 5.129 4.836 4.767", "N 6.361 1.887 4.776", "N 8.134 4.718 4.985", "N -0.287 7.609 4.763", "N 1.601 -1.087 4.942", "N 3.516 7.604 4.670", "N 4.905 -0.979 4.766", "N 6.592 -3.652 4.759", "N 8.024 -0.904 4.922", "N -0.014 1.837 4.842", "N 1.365 4.594 4.714", "Al 1.523 0.777 5.383", "Y 3.249 3.644 5.133", "Al 4.871 0.812 5.320", "Al 6.566 3.724 5.389", "Al 7.975 0.962 5.414", "Al -0.043 9.330 5.495", "Y 1.623 6.654 5.299", "Al 3.320 -1.835 5.410", "Al 5.008 6.680 5.326", "Al 6.474 -1.865 5.423", "Al 8.069 -4.641 5.448", "Al -0.080 3.694 5.451", "N 1.366 0.751 7.241", "N 3.052 3.799 7.292", "N 5.058 0.785 7.187", "N 6.670 3.573 7.236", "N 8.134 0.919 7.475", "N 0.027 9.261 7.391", "N 1.668 6.591 7.513", "N 3.241 -1.798 7.332", "N 4.859 6.850 7.234", "N 6.481 -1.871 7.371", "N 7.972 -4.697 7.382", "N -0.018 3.689 7.474", "Y 3.191 1.746 7.939", "Y 4.907 4.748 7.876", "Al 6.462 1.830 7.860", "Al 8.120 4.574 7.910", "Al 0.082 7.484 7.996", "Al 1.584 -0.994 7.920", "Al 3.270 7.576 7.968", "Al 4.881 -0.951 7.900", "Al 6.462 -3.672 7.970", "Al 8.041 -0.956 7.950", "Al -0.078 1.724 7.903", "Al 1.623 4.744 7.965", "N 3.100 1.910 10.148", "N 4.836 4.717 10.080", "N 6.087 2.046 9.749", "N 8.043 4.514 9.856", "N 0.248 7.597 9.874", "N 1.668 -0.946 9.865", "N 3.321 7.545 9.882", "N 4.744 -0.849 9.814", "N 6.437 -3.788 9.939", "N 7.887 -1.023 9.880", "N 0.011 1.495 9.780", "N 1.858 4.813 9.851", "Al 1.610 0.809 10.551", "Al 3.278 3.779 10.586", "Al 4.723 0.976 10.531", "Al 6.376 3.785 10.523", "Y 7.991 1.128 10.369", "Al 0.082 9.368 10.488", "Al 1.747 6.602 10.447", "Al 3.230 -1.836 10.490", "Al 4.779 6.534 10.525", "Al 6.283 -1.865 10.370", "Al 8.085 -4.828 10.409", "Y 0.122 3.585 10.390", "N 1.696 0.828 12.456", "N 3.251 3.714 12.489", "N 4.807 0.972 12.432", "N 6.427 3.819 12.445", "N 8.039 1.299 12.649", "N 0.067 9.356 12.436", "N 1.596 6.508 12.380", "N 3.176 -1.876 12.440", "N 4.583 6.422 12.394", "N 6.142 -1.758 12.208", "N 8.283 -4.841 12.289", "N 0.250 3.541 12.683", "Al 3.201 1.885 13.010", "Al 4.779 4.664 13.033", "Al 6.318 2.006 13.047", "Al 8.114 4.591 13.024", "Al 0.110 7.542 13.000", "Al 1.648 -0.954 13.074", "Al 3.159 7.446 13.037", "Al 4.732 -0.872 13.003", "Y 6.440 -3.779 12.938", "Y 8.013 -0.889 12.857", "Al 0.100 1.650 13.004", "Al 1.743 4.693 13.085", "N 3.142 1.918 14.973", "N 4.827 4.726 14.969", "N 6.115 2.004 14.893", "N 8.022 4.563 15.018", "N 0.316 7.549 14.855", "N 1.709 -0.943 15.047", "N 3.326 7.476 14.962", "N 4.826 -0.899 14.923", "N 6.448 -3.739 15.161", "N 7.854 -1.022 14.988", "N -0.034 1.469 14.840", "N 1.859 4.831 14.991"]}, "notes_on_the_results": {"doubts": ["After a slip an atom relaxed by 0.67 Å, so that plane may not have kept its fault."]}, "run_times": ["r²SCAN relaxation of the perfect crystal, in the DFT code (4 atoms): 10 s on 8 vCPUs (AMD EPYC).", "r²SCAN relaxation and single point of the perfect alloy, in the DFT code, 3 runs (144 atoms): 468 to 986 s each on 16 vCPUs (AMD EPYC, AMD EPYC 9755, Intel Xeon).", "r²SCAN relaxation and single point of the alloy, slipped on one plane, in the DFT code, 54 runs (144 atoms): 324 to 1,981 s each on 16 vCPUs (AMD EPYC, AMD EPYC 9755, Intel Xeon).", "HSE06 single points on r²SCAN's structures, in the DFT code (144 atoms): 4,661 s on 32 vCPUs (Intel Xeon).", "PBEsol search for the perfect crystal's volume, in the DFT code (4 atoms): 4 s on 8 vCPUs (AMD EPYC).", "PBEsol single points on r²SCAN's structures, in the DFT code, 19 runs (144 atoms): 95 to 382 s each on 16 vCPUs (AMD EPYC, AMD EPYC 9755, Intel Xeon, Intel Xeon Platinum 8488C)."]}